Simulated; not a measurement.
{"formula": "La2PdO4", "space_group": "P4/ncc", "property": "refractive index and optical absorption", "method": {"name": "r²SCAN by independent particles, moved to HSE06's gap, without excitons, local fields, phonons or spin–orbit coupling", "program": "dft", "known_error": "In our tests on 54 crystals with direct gaps over 1.2 eV, it missed the refractive index measured below the gap by 3% on average, while Abbe numbers were about a quarter too high, and absorption near the edge was often only half the measured."}, "notes": ["r²SCAN misplaces the f levels of La, so the transitions from or to them are unreliable.", "If this gap lies between the filled and the empty d levels of Pd, excitations within that shell can absorb light far below it.", "The onsets share the error of HSE06's gap. We have no test on such crystals, and in our tests on nine compounds of Pd, Pt or Ir without moments, none an oxide, fluoride or chloride, HSE06 missed the measured gap by 0.3 eV on average, either way.", "The remaining notes are on the crystal's structure and ground state.", "In our tests on compounds of Rh, Ir, Pd, Pt or Au with oxygen or a halogen, the gap in r²SCAN was typically 30 to 50% narrower than HSE06's, which may itself be too wide."], "caution": "The crystal's structure or ground state is in some doubt; see the notes after the results.", "structure": {"origin_choice": 2, "cell": {"a": 8.177, "c": 6.742}, "sites": [["La", "8f", 0.0708, 0.9292, 0.25], ["Pd", "4c", 0.25, 0.25, 0.062], ["O", "16g", 0.0091, 0.1796, 0.0735]], "relaxed_in": "r²SCAN", "starting_structure": "a calculated one from the Open Quantum Materials Database"}, "values": {"refractive_index_at_long_wavelengths": 2.15, "electronic_permittivity": 4.63, "refractive_index_at_589_nm": 2.22, "refractive_index_at_589_nm_by_polarisation": {"across c": 2.24, "along c": 2.18}, "birefringence_at_long_wavelengths": 0.05, "birefringence_at_589_nm": 0.056, "abbe_number": 21, "onset_of_direct_absorption_at_1_per_μm_eV": 3.51, "onset_above_band_gap_eV": 0.25, "onset_of_direct_absorption_at_10_per_μm_eV": 3.98, "direct_absorption_at_589_nm_per_μm": 0, "efficiency_of_an_ideal_solar_cell_0.5_μm_thick_by_direct_absorption_percent": 1.2}, "ground_state": {"method": "r²SCAN", "program": "dft", "energy_above_hull_meV_per_atom": 38, "magnetic_order": "none"}, "notes_on_the_results": {"notes": ["Every transition is moved up by 1.32 eV, which makes the least direct gap 3.26 eV, as in HSE06. That is also its band gap.", "The transition across r²SCAN's least direct gap, at Γ, is forbidden or nearly so: its Kane energy 2|p|²/m is under 0.01 eV. The first transition at that point whose mean Kane energy is 1 eV or more lies 1.54 eV higher.", "Some polarisation reaches 1 per μm at 3.49 eV, and at 3.61 eV all of them do, a spread of 0.12 eV. By axis, it is first reached at 3.49 eV across c and 3.61 eV along c.", "Up to 10 eV, the mean ε₂, smoothed by 0.1 eV, has peaks of 1.3 at 4.1 eV, 3.4 at 4.9 eV, 6.2 at 5.6 eV and 6.0 at 6.7 eV.", "The remaining notes are on the crystal's structure and ground state.", "Another structure of this formula, one from Alexandria in space group Cmce, lies 13 meV per atom below the crystal."]}, "run_times": {"this_property": ["HSE06 single point with band energies (28 atoms, 36 k-points, bands at 6 k-points): 59 s on 16 vCPUs (AMD EPYC).", "r²SCAN single point with independent-particle optics (28 atoms, 48 k-points, 12-point k-mesh for the optics, 336 bands, k·p interpolation between the k-points): 2.4 min on 4 vCPUs (AMD EPYC).", "r²SCAN single point with independent-particle optics (28 atoms, 48 k-points, 1 k-point for the optics, 158 empty bands): 33 s on 4 vCPUs (AMD EPYC).", "Together these used 28 vCPU-minutes."]}}